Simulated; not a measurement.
{"formula": "RbZn2(BO3)Cl2", "space_group": "R32", "property": "Seebeck coefficient against doping and temperature", "of": {"carriers": "electrons"}, "method": {"name": "Boltzmann equation at a constant relaxation time, on HSE06's bands with spin–orbit coupling, as our own script fitted them to its levels and r²SCAN's", "program": "The DFT code and BoltzTraP2 26.3.1", "known_error": "In our only tests with gaps over 1 eV in r²SCAN, on three oxides and TiCoSb, whose gaps reach 2.2 eV, it fell short of all 14 measured coefficients, typically by a third. Our checks add no k-points between the lines that a note describes, so a value can occasionally be off by several times what they show, above all where many bands cross near an edge, as in a supercell."}, "notes": ["Each mass is that of one parabolic band with as many electrons and the same conductivity or Seebeck coefficient.", "The values without an axis are for grains of all orientations side by side.", "While one sign of carrier conducts, the coefficient depends on how the relaxation time changes with energy, and not on its length. The second set of values has scattering in proportion to the density of states, which in doped crystals missed measurements by more, nearly always falling short, and sometimes had the wrong sign.", "The highest power factor is sought among the dopings of 10¹⁷ to 10²¹ per cm³ that give the coefficient the carriers' own sign, and leave the Fermi level within 0.5 eV of the gap.", "Doping only moves the Fermi level in the static crystal's bands, which is crude at 10²¹ per cm³. Phonon drag and polarons are left out, and whether the crystal can be so doped or so heated isn't calculated.", "The remaining notes are on the crystal's structure and ground state.", "The gap in r²SCAN is typically 20 to 30% too narrow, by our tests."], "caution": "Some of these results are doubtful; see the notes after them.", "structure": {"cell": {"a": 4.972, "c": 27.379}, "sites": [["Rb", "3a", 0, 0, 0], ["Zn", "6c", 0, 0, 0.1926], ["B", "3b", 0, 0, 0.5], ["O", "9e", 0.7236, 0, 0.5], ["Cl", "6c", 0, 0, 0.275]], "relaxed_in": "r²SCAN", "starting_structure": "a calculated one from the Open Quantum Materials Database"}, "values": {"net_doping_per_cm3": [1e+18, 1e+19, 1e+20, 1e+21], "seebeck_coefficient_microvolt_per_K": {"300 K": [-401, -210, -67, null], "600 K": [-490, -295, -122, null], "900 K": [-543, -346, -163, null]}, "seebeck_coefficient_with_scattering_by_density_of_states_microvolt_per_K": {"300 K": [-358, -171, -42, null], "600 K": [-444, -249, -85, null], "900 K": [-494, -298, -120, null]}, "seebeck_coefficient_by_axis_microvolt_per_K": {"a": {"300 K": [-401, -210, -66, null], "600 K": [-490, -295, -122, null], "900 K": [-544, -348, -164, null]}, "c": {"300 K": [-401, -210, -67, null], "600 K": [-490, -295, -121, null], "900 K": [-542, -345, -160, null]}}, "conductivity_over_relaxation_time_1e18_per_ohm_m_s": {"300 K": [0.057, 0.57, 5.5, null], "600 K": [0.056, 0.55, 5.4, null], "900 K": [0.054, 0.54, 5.2, null]}, "conductivity_over_relaxation_time_by_axis_1e18_per_ohm_m_s": {"a": {"300 K": [0.057, 0.57, 5.5, null], "600 K": [0.056, 0.56, 5.4, null], "900 K": [0.054, 0.54, 5.3, null]}, "c": {"300 K": [0.057, 0.57, 5.4, null], "600 K": [0.055, 0.55, 5.3, null], "900 K": [0.054, 0.53, 5.2, null]}}, "fermi_level_above_the_conduction_band_bottom_eV": {"300 K": [-0.06, 0.01, 0.15, null], "600 K": [-0.17, -0.04, 0.14, null], "900 K": [-0.3, -0.11, 0.11, null]}, "conductivity_mass_in_electron_masses": {"300 K": [0.49, 0.49, 0.52, null], "600 K": [0.51, 0.51, 0.53, null], "900 K": [0.52, 0.52, 0.54, null]}, "seebeck_mass_in_electron_masses": {"300 K": [0.49, 0.49, 0.49, null], "600 K": [0.49, 0.49, 0.49, null], "900 K": [0.49, 0.49, 0.49, null]}, "highest_power_factor_over_relaxation_time_1e10_W_per_m_K2_s": {"300 K": 2.9, "600 K": 8.0, "900 K": 14}, "doping_at_that_power_factor_per_cm3": {"300 K": 3e+19, "600 K": 8e+19, "900 K": 1e+20}, "seebeck_coefficient_at_that_power_factor_microvolt_per_K": {"300 K": -134, "600 K": -134, "900 K": -139}, "gap_of_these_bands_eV": 5.6}, "ground_state": {"method": "r²SCAN", "program": "dft", "energy_above_hull_meV_per_atom": 0, "magnetic_order": "none"}, "notes_on_the_results": {"notes": ["The bands are r²SCAN's, corrected by a fit to HSE06's own levels at 49 k-points. Near the edges the fit misses a point that is left out of it by about 5 meV, on average.", "The bands have a gap of 5.60 eV, against a gap of 4.37 eV in r²SCAN with spin–orbit coupling.", "Within 0.3 eV of their bottom, the conduction bands have minima at Γ (one valley).", "The sums count the calculated bands' states within 1.2 eV of the band edges, with BoltzTraP2's limit on the Fermi function's argument (fd._FD_XMAX) set to 60. For the second set, our script finds the mean squared velocity at each energy in bins of 0.005 meV, on up to eight randomly shifted k-meshes.", "BoltzTraP2 interpolated the bands from 572 k-points that symmetry leaves distinct, and misses further points near the edges by about 1 meV. The crystal's lattice planes lie up to 9.1 Å apart, so each k-point near a band edge was put on a line of 16 across the zone, at right angles to those planes. As a check, the sums were repeated with lines of half as many, and with a Fourier series that is smoother from one line to the next, each time with other random shifts. That changes the given tables of Seebeck coefficients and conductivities by 1% or less, with a coefficient's size taken as at least 86 μV/K and at most 500.", "A null Seebeck coefficient at one doping is where the Fermi level would lie over 0.5 eV beyond the gap, which wasn't calculated."]}, "run_times": {"this_property": ["r²SCAN+SOC single point with band energies, 2 runs (9 atoms, 49 k-points): 10 s (bands at 32 k-points) and 23 s (bands at 111 k-points) on 16 vCPUs (AMD EPYC).", "r²SCAN+SOC single point with band energies, 3 runs (9 atoms, 49 k-points): from 14 s (bands at 4 k-points) to 20 s (bands at 12 k-points) on 4 vCPUs (AMD EPYC), summing to 49 s.", "Gaussian-process model of a hybrid's correction to the bands, 3 runs: 1 to 2 s each on 4 vCPUs (AMD EPYC), summing to 5 s.", "HSE06+SOC single point with band energies, 2 runs (9 atoms, 32 k-points, light settings): 2.1 min (bands at 18 k-points) and 3.3 min (bands at 23 k-points) on 16 vCPUs (AMD EPYC).", "r²SCAN+SOC single point with band energies, 3 runs (9 atoms, 49 k-points): from 64 s to 95 s (both of those: bands at 157 k-points) on 16 vCPUs (Intel Xeon), summing to 3.8 min.", "BoltzTraP2, band interpolation and Boltzmann transport, 3 runs (9 atoms, 20 bands): from 35 s to 37 s (both of those: 572 irreducible k-points) on 4 vCPUs (AMD EPYC), summing to 1.8 min.", "BoltzTraP2, band interpolation and search for valleys (9 atoms, 20 bands, 106 irreducible k-points): 4 s on 4 vCPUs (AMD EPYC).", "Together these used 2.8 vCPU-hours."]}}